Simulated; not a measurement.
{"formula": "K2TlBO3", "space_group": "Pmmn", "property": "refractive index and optical absorption", "method": {"name": "r²SCAN by independent particles, moved to HSE06's gap, without excitons, local fields, phonons or spin–orbit coupling", "program": "dft", "known_error": "In our tests on 54 crystals with direct gaps over 1.2 eV, it missed the refractive index measured below the gap by 3% on average, while Abbe numbers were about a quarter too high, and absorption near the edge was often only half the measured."}, "notes": ["Local fields, which are strong in a molecule or a molecular ion, would lower the index most along its bonds, and can halve the birefringence. If p, d or f levels of Tl form a band edge, spin–orbit coupling mixes them, which can brighten a weak or forbidden transition, though not one that parity forbids, and can shrink the spread between polarisations.", "The onsets share the error of HSE06's gap. In our tests on 56 compounds of Tl, Pb or Bi, HSE06 without spin–orbit coupling missed the measured gap by 0.5 eV on average, and was usually too wide.", "Coordinates of k are in the reciprocal axes of the conventional cell.", "The remaining notes are on the crystal's structure and ground state.", "The gap in r²SCAN is typically 20 to 30% too narrow, by our tests.", "With spin–orbit coupling a gap in r²SCAN is usually too narrow, so it needn't be nearer the real one than the gap without."], "caution": "Some of these results are doubtful; see the notes after them.", "structure": {"origin_choice": 2, "cell": {"a": 5.761, "b": 6.977, "c": 6.098}, "sites": [["K", "4e", 0.25, 0.5237, 0.1028], ["Tl", "2a", 0.25, 0.25, 0.5454], ["B", "2b", 0.25, 0.75, 0.6579], ["O", "2b", 0.25, 0.75, 0.4334], ["O", "4f", 0.5413, 0.25, 0.2244]], "relaxed_in": "r²SCAN", "starting_structure": "a calculated one from the Open Quantum Materials Database"}, "values": {"refractive_index_at_long_wavelengths": 1.85, "electronic_permittivity": 3.41, "refractive_index_at_589_nm": 1.9, "refractive_index_at_589_nm_by_polarisation": {"along a": 1.98, "along b": 1.82, "along c": 1.91}, "birefringence_at_long_wavelengths": 0.143, "birefringence_at_589_nm": 0.166, "abbe_number": 19, "onset_of_direct_absorption_at_1_per_μm_eV": 3.51, "onset_above_band_gap_eV": 0.02, "onset_of_direct_absorption_at_10_per_μm_eV": 4.44, "direct_absorption_at_589_nm_per_μm": 0, "efficiency_of_an_ideal_solar_cell_0.5_μm_thick_by_direct_absorption_percent": 1.2}, "ground_state": {"method": "r²SCAN", "program": "dft", "energy_above_hull_meV_per_atom": 42, "magnetic_order": "none"}, "notes_on_the_results": {"notes": ["Every transition is moved up by 0.78 eV, which makes the least direct gap 3.49 eV, as in HSE06. That is also its band gap.", "The transition across r²SCAN's least direct gap, at the zone-boundary point k = (0.5, 0.5, 0), is weak: its Kane energy 2|p|²/m is 0.74 eV, as a mean over polarisations (1.4 along a, 0.81 along b and 0.00 along c). Several states lie at each end, and the Kane energy is summed over those at one end. The first transition at that point whose mean Kane energy is 1 eV or more lies 1.85 eV higher.", "Some polarisation reaches 1 per μm at 3.49 eV, and at 4.43 eV all of them do, a spread of 0.93 eV. By axis, it is first reached at 3.49 eV along a, 3.51 eV along b and 4.43 eV along c.", "Up to 10 eV, the mean ε₂, smoothed by 0.1 eV, has peaks of 5.3 at 5.9 eV and 3.3 at 7.0 eV.", "Spin–orbit coupling, which is left out, narrows the least direct gap by 0.15 eV, and may move the onsets by as much."]}, "run_times": {"this_property": ["HSE06 single point with band energies (14 atoms, 54 k-points, bands at 7 k-points): 36 s on 16 vCPUs (Intel Xeon).", "r²SCAN single point with independent-particle optics (14 atoms, 72 k-points, 36-point k-mesh for the optics, 102 bands, k·p interpolation between the k-points): 48 s on 4 vCPUs (Intel Xeon).", "r²SCAN single point with independent-particle optics (14 atoms, 72 k-points, 1 k-point for the optics, 25 empty bands): 18 s on 4 vCPUs (Intel Xeon).", "Together these used 14 vCPU-minutes."]}}